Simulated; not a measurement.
{"formula": "CsLiCeCl6", "space_group": "P-31c", "property": "Bader charges", "method": {"name": "r²SCAN+rVV10, with Bader's analysis of the density", "program": "our DFT code", "known_error": "In our tests on over 100 crystals, our DFT code's and VASP's mean charges of an element differed by 0.01 e in the median, and by about 0.3 e at most, in perchlorates, where our DFT code's match a calculation with all the electrons."}, "notes": ["A Bader charge is not an oxidation state: in a salt it's usually smaller, and in an alloy it also counts how the atoms share the space.", "Our own script averages the atoms' charges, and gives any maximum of the density on a bond between two like atoms of a non-metal or metalloid to those atoms.", "The remaining notes are on the crystal's structure and ground state.", "The gap of a halide in r²SCAN+rVV10 is typically 25 to 35% too narrow, by our tests."], "structure": {"cell": {"a": 6.698, "c": 15.491}, "sites": [["Cs", "2b", 0, 0, 0], ["Li", "2c", "1/3", "2/3", 0.25], ["Ce", "2d", "2/3", "1/3", 0.25], ["Cl", "12i", 0.0068, 0.3723, 0.1534]], "relaxed_in": "r²SCAN+rVV10", "starting_structure": "a calculated one from the Alexandria database"}, "values": {"mean_charges_e": {"Cs": 0.9, "Li": 0.92, "Ce": 2.22, "Cl": -0.67}, "mean_basin_volumes_Å3": {"Cs": 38.9, "Li": 3.7, "Ce": 17.6, "Cl": 34.5}}, "ground_state": {"method": "r²SCAN+rVV10", "program": "our DFT code", "energy_above_hull_meV_per_atom": 47, "magnetic_order": "none"}, "notes_on_the_results": {"notes": ["The basins leave out 11% of the cell, where the density is under 0.001 electrons per bohr³."]}, "run_times": {"this_property": ["Our DFT code, r²SCAN+rVV10 single point with Bader charges (18 atoms, 75 k-points): 20 s on 16 vCPUs (AMD EPYC)."]}}